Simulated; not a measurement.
{"material": "amorphous Sb₁₃Te₃₇S₂₇Se₂₃", "nominal_atomic_percent": {"S": 27.0, "Sb": 13.0, "Se": 23.0, "Te": 37.0}, "how_its_cells_were_made": "A learned potential (a NEP) cooled 6 melts of about 100 atoms (starting temperature 1200 K) at 0.7 K/ps, under 0.3 GPa, and another, PET-MAD, annealed them. VASP, in r²SCAN+rVV10 without spin, then relaxed each glass's atoms and volume at 0 K. The melts were cooled under a load, which was chosen to bring six trial glasses near their measured densities. So fast a quench leaves more disorder than a real glass has, and the composition may really crystallise or unmix.", "cells": 6, "density": {"method": "The volume that VASP's r²SCAN+rVV10 gave after the learned potential's quench.", "known_error": "It was about 4% under the measured density in 32 chalcogenide glasses and films.", "g_per_cm3": 4.75}, "thermal_conductivity": {"method": "Calculated by the harmonic theory of Allen and Feldman, in r²SCAN+rVV10 without spin, by our plane-wave PAW DFT code. That relaxed each cell's atoms again at its volume, to 0.003 eV/Å, and found its force constants by perturbation theory, at 300 eV and Γ. They were interpolated to 4×4×4 wavevectors, with the long-ranged forces of the Born charges. Those forces are left out in cells 4, 5 and 6, where the filled and empty levels at that k-point, which may be a defect's, lie within 0.5 eV, and the levels there are smeared by 0.05 eV. A mode's diffusivity sums its couplings to the others by the heat flux, and we gave that sum's delta function a Gaussian's standard deviation of 0.33 to 0.36 meV, which is four spacings of the lower half of the modes. The modes have Bose–Einstein statistics, and the structure is frozen at every temperature. Anharmonicity, the long free paths of sound waves, any electrons' heat and a film's interfaces are left out.", "known_error": "It usually reads low, and it failed its check on changes. For about 35 chalcogenide glasses and films at room temperature, it gave a median of about 0.75 of the measured value, and 0.6 to 1.15 for eight in ten. Most bulk selenides read about 0.7, as did Ge₂Sb₂Te₅, the best-measured film, while one laboratory's films and two Te-rich glasses mostly read high. It followed the changes among bulk Ge–Ga–Se glasses, but among like tellurides it did worse than assuming none. Other temperatures are unchecked, and many such glasses soften or crystallise below 600 K.", "numerical_tests": "In tests on about ten chalcogenide cells, another k-point moved the value at 300 K by up to 4%, and the recommended 500 eV by about 1% at most. Leaving out the Born charges' forces lowered it by 2 to 6%. VASP's force constants, with our own sum, gave 7% more in one cell. Twice the atoms moved GeSe₂'s by −1 ± 3%.", "cautions": ["Some of these results are doubtful; see the notes after them."], "at_300_k_w_per_m_k": 0.144, "its_standard_error_over_the_cells": 0.003, "by_cell_at_300_k_w_per_m_k": {"1": 0.152, "2": 0.139, "3": 0.147, "4": 0.138, "5": 0.153, "6": 0.138}, "thermal_diffusivity_at_300_k_mm2_per_s": 0.115, "by_temperature_w_per_m_k": {"100 K": 0.134, "150 K": 0.14, "200 K": 0.142, "250 K": 0.144, "300 K": 0.144, "400 K": 0.145, "500 K": 0.145, "600 K": 0.145}, "notes_on_the_results": {"cautions": ["In cells 1, 2 and 3, some interpolated modes away from Γ are imaginary, and are left out."]}}, "minimum_thermal_conductivity": {"method": "Cahill and Pohl's formula, for comparison, with the speeds of sound from Voigt's averages of VASP's r²SCAN+rVV10 elastic constants. For those a learned potential proposed how the ions follow a strain.", "known_error": "It reads high. For about 35 chalcogenides, the value at 300 K was a median 1.3 times the measured one, and 1.1 to 2.1 for eight in ten. Such cells' Young's moduli average about 14% under the measured ones, so the speeds are probably a little low.", "longitudinal_and_transverse_speeds_km_per_s": [2.23, 1.2], "at_300_k_w_per_m_k": 0.25, "at_high_temperature_w_per_m_k": 0.26}, "thermodynamics": {"method": "Our harmonic sums over the same r²SCAN+rVV10 modes of our DFT code, at constant volume.", "known_error": "They weren't checked against measurements. They leave out anharmonicity, expansion, the glass transition and the configurational entropy.", "heat_capacity_j_per_g_k": {"100 K": 0.203, "150 K": 0.235, "200 K": 0.251, "250 K": 0.259, "300 K": 0.264, "400 K": 0.27, "500 K": 0.272, "600 K": 0.274}, "vibrational_entropy_at_300_k_j_per_k_and_mole_of_atoms": 44.2, "zero_point_energy_mev_per_atom": 24.5}, "vibrations": {"method": "Our sums over the same harmonic r²SCAN+rVV10 modes and Allen–Feldman diffusivities of our DFT code, with the cells pooled. A participation ratio is 1 where all atoms share a mode's energy equally.", "known_error": "They weren't checked against measurements. In four cells of various glasses, VASP's wavenumbers agreed within about 5 cm⁻¹ (root mean square). So small a cell describes the lowest band poorly, and overstates a localised mode's participation ratio.", "columns": ["per cent of the modes", "their mean diffusivity in mm²/s", "per cent of the conductivity at 300 K", "their mean participation ratio at Γ", "per cent of the infrared intensity at Γ, by the Born charges of cells 1, 2 and 3"], "by_wavenumber_per_cm": {"0 to 50": [20.7, 0.286, 53.9, 0.43, 4.4], "50 to 100": [28.4, 0.13, 33.3, 0.38, 13.4], "100 to 150": [16.0, 0.052, 7.4, 0.2, 17.6], "150 to 200": [13.1, 0.029, 3.3, 0.12, 16.7], "200 to 250": [6.8, 0.012, 0.7, 0.05, 13.1], "250 to 300": [6.7, 0.014, 0.8, 0.05, 20.0], "300 to 350": [6.4, 0.013, 0.6, 0.05, 12.3], "350 to 400": [1.5, 0.001, 0.0, 0.02, 1.4], "400 to 450": [0.2, 0.0, 0.0, 0.02, 0.5], "450 to 500": [0.2, 0.0, 0.0, 0.02, 0.4], "500 to 550": [0.1, 0.0, 0.0, 0.02, 0.1]}}, "run_times": ["r²SCAN+rVV10 relaxation, perturbation theory with a field and Allen–Feldman sums in our DFT code, 3 runs (96 to 101 atoms): 893 to 1,389 s each on 16 vCPUs (AMD EPYC).", "r²SCAN+rVV10 relaxation, perturbation theory and Allen–Feldman sums in our DFT code, 3 runs (98 to 102 atoms): 883 to 970 s each on 16 vCPUs (AMD EPYC)."]}